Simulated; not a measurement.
{"formula": "SrPt2Sn2", "space_group": "P2_1/m", "property": "optical response and colour of a metal", "method": {"name": "r²SCAN", "program": "dft", "known_error": "In our tests on 21 metals, its reflectance near 633 nm missed the measured one by 4 percentage points in the median, but by 19 to 28 in copper, TiN and AuAl₂, and in an earlier test by 38 in VN."}, "notes": ["The spectrum is that of independent particles, without local fields or spin–orbit coupling. The free electrons' damping isn't calculated, but taken as 0.1 eV. The transitions between bands are smeared by 0.1 eV, and their lifetimes, which would smooth peaks and dips, are left out.", "A reflectance is a flat surface's at normal incidence, and the colour is that of its mirror reflection in daylight. They and ε are means over polarisations. The film is free-standing and has that mean ε, and the sunlight is AM1.5G. The sphere is far smaller than the wavelength, and a value for a range is a mean over photon energy.", "The lowest plasmon is taken as the first energy at which ε₁ rises through zero with an ε₂ under 2, or under 5 if that zero is sharp. The strongest peak of energy loss can lie far higher. Over 8 eV ε₁ often grazes zero, so the plasmon can be many eV wide, and another zero could have counted. Its energy hasn't been tested against measurement."], "structure": {"cell": {"a": 4.792, "b": 4.656, "c": 10.421, "beta": 92.88}, "sites": [["Sr", "2e", 0.2358, 0.25, 0.2462], ["Pt", "2e", 0.2694, 0.25, 0.6279], ["Pt", "2e", 0.8189, 0.25, 0.0032], ["Sn", "2e", 0.3048, 0.25, 0.8844], ["Sn", "2e", 0.7553, 0.25, 0.5031]], "relaxed_in": "r²SCAN", "starting_structure": "a calculated one from the Open Quantum Materials Database"}, "values": {"unscreened_plasma_energy_of_free_electrons_eV": 4.24, "least_unscreened_plasma_energy_over_polarisations_eV": 3.0, "polarisation_of_plasmon_and_onset": "in the direction in which the crystal conducts best", "lowest_plasmon_eV": 12.12, "interband_onset_eV": null, "reflectance_percent": {"450 nm": 53, "550 nm": 64, "633 nm": 68, "650 nm": 68}, "permittivity_at_633_nm": {"ε1": -12, "ε2": 16}, "interband_ε2": {"0.5 eV": 51, "0.75 eV": 54, "1 eV": 39, "1.25 eV": 33, "1.5 eV": 27, "2 eV": 15, "3 eV": 5.8, "5 eV": 6.5}, "plasmonic_quality_−ε1/ε2_at_633_nm": 0.72, "colour_CIELAB": {"L*": 84, "a*": -1, "b*": 11, "C*": 11}, "sunlight_absorbed_by_an_opaque_piece_percent": 36, "daylight_through_a_10_nm_film_percent": 33, "width_of_hyperbolic_range_eV": 0.0, "absorption_of_a_small_sphere_in_water_um2_per_um3": {"400 to 700 nm": 29, "700 to 1350 nm": 4.4}, "mean_interband_ε2_from_800_to_2500_nm": 41}, "ground_state": {"method": "r²SCAN", "program": "dft", "energy_above_hull_meV_per_atom": 0, "magnetic_order": "none"}, "notes_on_the_results": {"notes": ["The free electrons' plasma energy is 4.24 eV (5.1 along b, 4.4 at 4° from a and 3.0 nearly perpendicular to the ab plane). The plasmon is given for light polarised in the direction in which the crystal conducts best. That polarisation's ε₁ first rises through zero at 3.72 eV, but with an ε₂ of 5.8 that is too damped to count as a plasmon. The lowest zero that is sharp, or has little loss, is the plasmon at 12.12 eV.", "Up to 8 eV, the mean ε₂ of the transitions between bands has a local peak of 6.9 at 5.3 eV. For light polarised in the direction in which the crystal conducts best, the ε₂ of the transitions between bands is already over 1 at 0.3 eV, the lowest energy that is looked at, so no onset is given. A clear window, in which it stays under 1 just above the plasmon, is looked for only where the plasmon lies under 5 eV.", "At 633 nm, depending on the polarisation, the reflectance runs from 66 to 70%, a contrast of 4 points.", "The absorption of a small sphere of it in water has no strong, clear peak between 0.5 and 5 eV. The sphere's plasmon needs ε₁ near −3.5 and a small ε₂.", "From 3.07 eV to 4.01 eV, ε₁ is negative for one polarisation and positive for another, and that is the widest of several such stretches. But to count as hyperbolic it has to be larger in size than ε₂ in both, and no such range is 0.05 eV wide. Within that stretch it comes nearest at 3.38 eV, where ε is −1.4 + 6.2i at 21° from a and 1.2 + 5.0i at 18° from c."]}, "run_times": {"this_property": ["r²SCAN single point with independent-particle optics (10 atoms, 270 k-points, 135-point k-mesh for the optics, 174 bands, k·p interpolation between the k-points): 53 s on 16 vCPUs (AMD EPYC)."]}}